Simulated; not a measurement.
{"fragment": "SiHCl2", "formula": "SiHCl2", "face": "Ni(111)", "about": "Part of a network of reactions for the thermal atomic layer deposition of Ni on itself. The slab was cut from the crystal at rev-vdW-DF2's lattice (a = 3.497 Å), and is 6.1 Å thick, with its lowest 50% of atoms held. It's a magnet in rev-vdW-DF2, with up to 0.7 μB on an atom, and the learned potentials that proposed its structures take no spin. In rev-vdW-DF2's tests of this slab with Cl, CO and an adatom, a finer k-mesh than the energies' moved an energy of adsorption by up to 0.01 eV (0.8%), a wider cell (where the site was the same) by 0.007 eV (0.4%), and more held layers by 0.01 eV (0.6%), where the percentages are of those energies' mean size. r²SCAN+rVV10 makes the clean slab a stronger magnet than rev-vdW-DF2 does (0.81 μB an atom against 0.65), and can stand apart on it: counted from CH₄ and H₂, it puts a C atom 0.48 eV higher, against at most 0.13 on the pure metals without spin.", "method": "Plane-wave PAW DFT. rev-vdW-DF2 made the structures and vibrations, from starts that learned potentials proposed, and r²SCAN+rVV10, optB88-vdW and RPBE are single points on those structures. optB88-vdW is close kin to rev-vdW-DF2, so their agreement shows little, and RPBE has no dispersion, so it binds large fragments too weakly. A star marks what is adsorbed. Each fragment is alone in its cell on a clean face, where a film that grows is crowded and rough. Energies are electronic, with no zero-point energy unless they say so. The slab is Ni64, with its lowest 32 atoms held, in a cell of 0.85 nm² by 22.5 Å, with a dipole correction. Its k-mesh is 2×2 shifted for structures and 3×3 shifted for energies, which are extrapolated from a Gaussian smearing of 0.2 eV. Each energy had a search for lower electronic states. rev-vdW-DF2's also tested for a magnet, and the other methods have spin only where it found one. Free molecules and solids were relaxed in rev-vdW-DF2 too, in cells and meshes of their own, and each method has one cutoff for them and the slab. Atoms count as bonded within 1.22 times the sum of their covalent radii plus 0.1 Å, and hollows of different stacking aren't told apart. Wavenumbers are with the slab held still, so by the reduced mass the stretch of a bond to one of its atoms is too low, by up to about half where that atom is much the lighter.", "search": "The learned potential PET-MAD relaxed 112 starts, which were made by docking it at random sites. It then tried 64 changes to the lowest. Another learned potential relaxed 144 more starts. DFT relaxed 5 of the proposed structures.", "known_errors": ["Against 9 binding energies of H, O and small molecules on Ru, Rh and Ir, derived from measurements, the mean absolute error was 0.33 eV (29% of the mean size) in rev-vdW-DF2, 0.49 (43%) in r²SCAN+rVV10, 0.33 (29%) in optB88-vdW and 0.29 (25%) in RPBE. In rev-vdW-DF2, all of them were too strong. RPBE's error is mostly that of NH₃ and two alkanes, which it binds too weakly or not at all. In rev-vdW-DF2, 7 differences between them of over 0.2 eV (0.61 on average) were 25% off, and 100% had the right sign. So rev-vdW-DF2 missed our pass mark (0.2 eV and 25%, with differences under 50% off and 85% right in sign). Trends between faces are barely tested. No measured case had a halogen, a precursor or a large ligand, or was on Mo or a compound.", "A random 75 early fragments were searched again, about three times as hard and from another seed. In rev-vdW-DF2 that found a state over 0.1 eV lower (3% of a mean formation energy) in 6 of them, by at most 0.8 eV. The larger ones among them had had about 50 to 65 starts on PET-MAD, where later ones have 112."], "first_starts_that_became_something_else_on_PET-MAD": {"SiCl2* + H*": 50, "2 Cl* + H* + Si*": 22, "SiH* + 2 Cl*": 20, "SiHCl* + Cl*": 10, "others": 8}, "formation_energy_eV": {"reaction": "2 HCl(g) + SiH4(g) → SiHCl2* + 2.5 H2(g)", "rev-vdW-DF2": -2.94, "r²SCAN+rVV10": -3.26, "optB88-vdW": -2.95, "RPBE": -1.73, "range": "1.53 eV, 56% of their mean size (0.32 eV without RPBE)", "signs": "agree"}, "in_rev-vdW-DF2": {"bonded": "Cl to 1 Ni (×2); Si to 3 Ni", "bonds_to_the_slab_Å": {"Cl1–Ni(s)": [2.42], "Si2–Ni(s)": [2.19, 2.46, 2.47], "Cl4–Ni(s)": [2.42]}, "own_bonds_Å": {"Cl1–Si2": 2.19, "Si2–H3": 1.49, "Si2–Cl4": 2.19}, "bader_charge_e": -0.03, "bader_charges_e": {"Cl1": -0.65, "Si2": 1.86, "H3": -0.59, "Cl4": -0.65}, "work_function_eV": {"clean": 5.33, "with_it": 5.13}, "d_band_centre_of_the_bonded_atoms_when_clean_eV": -1.46, "moment_of_the_cell_μB": {"clean": 41.45, "with_it": 40.68}, "largest_move_of_a_slab_atom_Å": 0.13, "wavenumbers_cm-1": "40 42 51 105 122 147 275 374 381 682 693 2127", "poses_and_their_eV_above_it_on_the_structures_mesh": [["Cl to 1 Ni (×2); Si to 3 Ni", 0.0], ["Cl to 1 Ni (×2); Si to 1 Ni", 0.1]], "structure_Å": "Cl1 0.00 0.00 2.51; Si2 1.67 1.28 1.92; H3 1.68 2.21 3.09; Cl4 3.33 -0.03 2.51; Ni(s) 0.39 0.16 0.13; Ni(s) 1.66 2.34 0.01; Ni(s) 2.93 0.16 0.13"}, "doubts": ["Some of these results are doubtful; see the notes after them."], "notes_on_the_results": {"doubts": ["In DFT 2 of its 5 starts didn't stay whole, and the lowest of those became SiCl2* + H*, so this minimum may be a high and short-lived one, whose energy is no guide to how strongly the face binds it."]}, "run_times": ["a search for a fragment's poses with the learned potential PET-MAD (68 atoms): 793 s on 16 vCPUs (Intel Xeon).", "relaxations with a learned potential, and not DFT (68 atoms): 21 s on one shared H100.", "rev-vdW-DF2 relaxation of a slab, 6 runs (64 to 68 atoms): 78 to 332 s each on 16 vCPUs (AMD EPYC, Intel Xeon).", "rev-vdW-DF2 single point on a slab, with a search for lower electronic states, 3 runs (64 to 68 atoms): 123 to 168 s each on 16 vCPUs (AMD EPYC, Intel Xeon).", "r²SCAN+rVV10 single point on a slab, with a search for lower electronic states, 2 runs (64 to 68 atoms): 500 to 550 s each on 16 vCPUs (AMD EPYC, Intel Xeon).", "optB88-vdW single point on a slab, with a search for lower electronic states, 2 runs (64 to 68 atoms): 158 to 179 s each on 16 vCPUs (AMD EPYC).", "RPBE single point on a slab, with a search for lower electronic states, 2 runs (64 to 68 atoms): 122 to 316 s each on 16 vCPUs (AMD EPYC, Intel Xeon).", "rev-vdW-DF2 force constants of an adsorbate by finite differences in the DFT code (68 atoms): 1,328 s on 16 vCPUs (Intel Xeon)."]}